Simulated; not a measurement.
{"formula": "BaMnBiF", "space_group": "P4/nmm", "property": "relaxed structure and formation energy", "method": {"name": "r²SCAN+rVV10", "program": "our DFT code", "known_error": "On compounds with a large volume per atom in our tests, it missed measured formation enthalpies by 0.06 eV per atom and volumes by 1.7% on average. Its competing phases and elements may have used any of our builds. Put on one zero, their energies agreed within 0.13 meV per atom in nine of ten, but about one magnetic run in fifty ended in another state."}, "notes": ["A learned potential took the relaxation's first steps, and DFT finished it. No distortion of lower symmetry was looked for, except any that an order of spins or orbitals brings, so the crystal may be unstable against one.", "The values with spin–orbit coupling rest on a further run, with no atom moved and the spins started along c. All the others leave it out. In our tests on six compounds, our DFT code and VASP differed by 0.01 eV per atom on average in the coupling's effect on the formation energy.", "The hull is built from a list of measured and predicted phases of these elements, in the same method. Most of those were relaxed by a learned potential and then loosely by DFT, which in a few left the potential's cell as it was.", "In our tests the cohesive energies of 22 transition metals missed by 0.4 eV per atom on average, and a compound carries its elements' errors in proportion.", "Without spin–orbit coupling, which lowers free atoms of Tl, Pb, Bi and Po, the cohesive energy is too high.", "Our list of phases has no other structure of this formula, so none was compared.", "Its gap is called direct or indirect in the zone of the magnetic cell, which is twice as large as the crystal's primitive cell and folds its bands.", "Without spin–orbit coupling, the gap in r²SCAN+rVV10 of a compound of Pb, Bi or Po can be far wider than the real one, as it is in PbTe and Bi₂Te₃.", "With spin–orbit coupling a gap in r²SCAN+rVV10 is usually too narrow, so it needn't be nearer the real one than the gap without.", "r²SCAN+rVV10 can choose the wrong magnetic order, or give one to a crystal that really has none."], "values": {"formation_energy_eV_per_atom": -1.975, "energy_above_hull_meV_per_atom": 0, "cohesive_energy_eV_per_atom": 4.26, "band_gap_eV": 1.02, "gap_is_direct": false, "least_direct_gap_eV": 1.05, "density_g_per_cm3": 6.96, "volume_Å3_per_atom": 25.07, "magnetic_order": "antiferromagnetic", "kind_of_order_is_decided_in_this_method": true, "net_moment_μB_per_formula_unit": 0.0, "formation_energy_with_spin_orbit_eV_per_atom": -1.959, "band_gap_with_spin_orbit_eV": 0.74, "dimensions_of_bonding": 3, "is_polar": false, "nearest_neighbours_Å": {"Ba–F": 2.66, "Mn–Bi": 2.83}, "neighbours": {"Ba": "4 F at 2.66 Å and 4 Bi at 3.67 Å", "Mn": "4 Bi at 2.83 Å and 4 Mn at 3.20 Å", "Bi": "4 Mn at 2.83 Å and 4 Ba at 3.67 Å", "F": "4 Ba at 2.66 Å [FBa₄ tetrahedron, angles 106 to 117°]"}, "lowest_mixture_of_other_formulas": [{"formula": "Ba3BiMnF5", "space_group": "P4/nmm", "share_of_atoms": 0.5, "formation_energy_eV_per_atom": -3.318, "structure_is_from": "our own calculations"}, {"formula": "BaMn2Bi2", "space_group": "I4/mmm", "share_of_atoms": 0.5, "formation_energy_eV_per_atom": -0.543, "structure_is_from": "the Materials Project"}], "energy_above_that_mixture_meV_per_atom": -45}, "structure": {"origin_choice": 2, "cell": {"a": 4.526, "c": 9.79}, "sites": [["Ba", "2c", 0.25, 0.25, 0.358], ["Mn", "2a", 0.75, 0.25, 0], ["Bi", "2c", 0.25, 0.25, 0.8259], ["F", "2b", 0.75, 0.25, 0.5]], "relaxed_in": "r²SCAN+rVV10", "before_relaxation": {"source": "a calculated one from the Open Quantum Materials Database", "space_group": "P4/nmm", "origin_choice": 2, "cell": {"a": 4.513, "c": 9.886}, "sites": [["Ba", "2c", 0.25, 0.25, 0.3545], ["Mn", "2a", 0.75, 0.25, 0], ["Bi", "2c", 0.25, 0.25, 0.8281], ["F", "2b", 0.75, 0.25, 0.5]]}}, "notes_on_the_results": {"notes": ["Through its 4 F, Ba shares edges with 4 Ba, and corners with 4 Ba (Ba–F–Ba 117°). That count leaves out Mn and Bi.", "The formation energy is relative to bcc Ba, antiferromagnetic δ-Mn (lower in r²SCAN+rVV10 than its usual form), rhombohedral Bi and F₂ molecules.", "The relaxed crystal is itself among the listed phases, one from our own calculations."]}, "run_times": {"relaxation_and_ground_state": ["Our DFT code, r²SCAN+rVV10 single point, 4 runs (8 atoms, spin-polarised): from 7 s (75 k-points) to 21 s (216 k-points, light settings) on 4 vCPUs (AMD EPYC), summing to 59 s.", "Our DFT code, r²SCAN+rVV10 single point, 8 runs (spin-polarised): from 7 s (16 atoms, 98 k-points) to 13 s (16 atoms, 128 k-points, light settings) on 16 vCPUs, summing to 79 s.", "Our DFT code, r²SCAN+rVV10 relaxation, 2 runs (spin-polarised, 6 steps): 12 s (16 atoms, 32 k-points) and 14 s (8 atoms, 192 k-points) on 16 vCPUs (AMD EPYC).", "Our DFT code, r²SCAN+rVV10 single point with band energies, 6 runs (16 atoms, 98 k-points, spin-polarised): from 7 s (bands at 9 k-points) to 26 s (bands at 64 k-points) on 16 vCPUs (AMD EPYC), summing to 80 s.", "Our DFT code, r²SCAN+rVV10 single point with band energies (16 atoms, 25 k-points, bands at 11 k-points, spin-polarised): 20 s on 4 vCPUs (Intel Xeon 6975P-C).", "Our DFT code, r²SCAN+rVV10+SOC single point with band energies, 2 runs (16 atoms, 25 k-points): 2.4 min (bands at 11 k-points) and 6.8 min (with a search for the band edges over many further k-points) on 16 vCPUs (AMD EPYC).", "Together these used 3.4 vCPU-hours."]}}